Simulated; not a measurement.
{"formula": "Ca2AuGe2Si", "space_group": "Fmmm", "property": "optical response and colour of a metal", "method": {"name": "r²SCAN", "program": "dft", "known_error": "In our tests on 21 metals, its reflectance near 633 nm missed the measured one by 4 percentage points in the median, but by 19 to 28 in copper, TiN and AuAl₂, and in an earlier test by 38 in VN."}, "notes": ["The spectrum is that of independent particles, without local fields or spin–orbit coupling. The free electrons' damping isn't calculated, but taken as 0.1 eV. The transitions between bands are smeared by 0.1 eV, and their lifetimes, which would smooth peaks and dips, are left out.", "A reflectance is a flat surface's at normal incidence, and the colour is that of its mirror reflection in daylight. They and ε are means over polarisations. The film is free-standing and has that mean ε, and the sunlight is AM1.5G. The sphere is far smaller than the wavelength, and a value for a range is a mean over photon energy. The dip is the lowest clear local minimum from 390 to 750 nm, and its place is only rough.", "The lowest plasmon is taken as the first energy at which ε₁ rises through zero with an ε₂ under 2, or under 5 if that zero is sharp. The strongest peak of energy loss can lie far higher. Over 8 eV ε₁ often grazes zero, so the plasmon can be many eV wide, and another zero could have counted. Its energy hasn't been tested against measurement."], "values": {"unscreened_plasma_energy_of_free_electrons_eV": 2.07, "least_unscreened_plasma_energy_over_polarisations_eV": 1.69, "polarisation_of_plasmon_and_onset": "along c", "lowest_plasmon_eV": 13.44, "interband_onset_eV": null, "reflectance_percent": {"450 nm": 48, "550 nm": 45, "633 nm": 40, "650 nm": 39}, "permittivity_at_633_nm": {"ε1": 14, "ε2": 14}, "dip_in_reflectance": {"wavelength_nm": 720, "reflectance_percent": 38}, "interband_ε2": {"0.5 eV": 21, "0.75 eV": 27, "1 eV": 12, "1.25 eV": 14, "1.5 eV": 13, "2 eV": 15, "3 eV": 13, "5 eV": 6.6}, "colour_CIELAB": {"L*": 72, "a*": -4, "b*": -4, "C*": 5}, "sunlight_absorbed_by_an_opaque_piece_percent": 55, "daylight_through_a_10_nm_film_percent": 22, "width_of_hyperbolic_range_eV": 0.0, "absorption_of_a_small_sphere_in_water_um2_per_um3": {"400 to 700 nm": 10, "700 to 1350 nm": 6.8}, "mean_interband_ε2_from_800_to_2500_nm": 18}, "structure": {"cell": {"a": 8.373, "b": 8.709, "c": 14.559}, "sites": [["Ca", "8f", 0.25, 0.25, 0.25], ["Ca", "8h", 0, 0.2508, 0], ["Au", "8i", 0, 0, 0.3285], ["Ge", "16n", 0.2549, 0, 0.4166], ["Si", "8i", 0, 0, 0.1649]], "relaxed_in": "r²SCAN", "starting_structure": "a guess, made by putting other elements into a known structure and scaling its cell"}, "ground_state": {"method": "r²SCAN", "program": "dft", "energy_above_hull_meV_per_atom": 5, "magnetic_order": "none"}, "notes_on_the_results": {"notes": ["The free electrons' plasma energy is 2.07 eV (2.2 along a, 1.7 along b and 2.3 along c). The plasmon is given for light polarised along c, where the crystal conducts best. That polarisation's ε₁ first rises through zero at 0.37 eV, but with an ε₂ of 31 that is too damped to count as a plasmon. The lowest zero that is sharp, or has little loss, is the plasmon at 13.44 eV.", "Up to 8 eV, the mean ε₂ of the transitions between bands has local peaks of 33 at 0.6 eV and 23 at 2.4 eV. For light polarised along c, the ε₂ of the transitions between bands is already over 1 at 0.3 eV, the lowest energy that is looked at, so no onset is given. A clear window, in which it stays under 1 just above the plasmon, is looked for only where the plasmon lies under 5 eV.", "At 633 nm, by axis, ε is 20 + 18i along a, 4.4 + 4.2i along b and 19 + 19i along c. Depending on the polarisation, it reflects 49% along a, 22% along b and 49% along c, a contrast of 27 points.", "Between 0.5 and 5 eV, a small sphere of it in water absorbs with its most prominent peak at 1.55 eV, where its cross-section for each volume is 7.9 μm² per μm³ and ε is 2.1 + 5.8i for the polarisation that absorbs most. By 5 eV that cross-section has risen further, to 69. The sphere's plasmon needs ε₁ near −3.5 and a small ε₂.", "From 2.50 eV to 6.60 eV, ε₁ is negative for one polarisation and positive for another, and that is the widest of several such stretches. But to count as hyperbolic it has to be larger in size than ε₂ in both, and no such range is 0.05 eV wide. Within that stretch it comes nearest at 4.12 eV, where ε is −5.4 + 11i along a, 4.5 + 8.9i along b and −5.0 + 12i along c."]}, "run_times": {"this_property": ["r²SCAN single point with independent-particle optics (12 atoms, 243 k-points, 167 bands, k·p interpolation between the k-points): 2.7 min on 4 vCPUs (AMD EPYC)."]}}